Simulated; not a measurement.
{"formula": "Hf3MnNi12", "space_group": "P4/mmm", "property": "Bader charges", "method": {"name": "r²SCAN, with Bader's analysis of the density", "program": "our DFT code", "known_error": "In our tests on over 100 crystals, our DFT code's and VASP's mean charges of an element differed by 0.01 e in the median, and by about 0.3 e at most, in perchlorates, where our DFT code's match a calculation with all the electrons."}, "notes": ["Sites are numbered by element in the order of the structure's list, and are given only where an element's atoms differ by 0.05 e or more.", "A Bader charge is not an oxidation state: in a salt it's usually smaller, and in an alloy it also counts how the atoms share the space.", "Our own script averages the atoms' charges, and gives any maximum of the density on a bond between two like atoms of a non-metal or metalloid to those atoms.", "Electrons between the atoms, as in an electride, count as an atom's unless the density has a maximum there.", "The values leave out spin–orbit coupling.", "The remaining notes are on the crystal's structure and ground state.", "r²SCAN can give a metal moments that are too large, or that the real one lacks, and can choose the wrong order."], "caution": "The crystal's structure or ground state is in some doubt; see the notes after the results.", "structure": {"cell": {"a": 3.669, "c": 14.579}, "sites": [["Hf", "1a", 0, 0, 0], ["Hf", "2g", 0, 0, 0.2564], ["Mn", "1b", 0, 0, 0.5], ["Ni", "1c", 0.5, 0.5, 0], ["Ni", "1d", 0.5, 0.5, 0.5], ["Ni", "2h", 0.5, 0.5, 0.253], ["Ni", "4i", 0, 0.5, 0.127], ["Ni", "4i", 0, 0.5, 0.3823]], "relaxed_in": "r²SCAN", "starting_structure": "a calculated one from the Alexandria database"}, "values": {"mean_charges_e": {"Hf": 1.59, "Mn": 0.7, "Ni": -0.46}, "charges_of_unlike_sites_e": {"Ni1": -0.54, "Ni2": -0.2, "Ni3": -0.54, "Ni4": -0.52, "Ni5": -0.4}, "mean_basin_volumes_Å3": {"Hf": 11.9, "Mn": 10.3, "Ni": 12.5}}, "ground_state": {"method": "r²SCAN", "program": "our DFT code", "energy_above_hull_meV_per_atom": 33, "magnetic_order": "ferromagnetic", "kind_of_order_is_decided_in_this_method": false}, "notes_on_the_results": {"notes": ["The remaining notes are on the crystal's structure and ground state.", "The magnetic order is undecided, since the lowest states are too close to rank with confidence."]}, "run_times": {"this_property": ["Our DFT code, r²SCAN single point with Bader charges (16 atoms, 1,296 k-points, spin-polarised): 2.0 min on 16 vCPUs (AMD EPYC)."]}}